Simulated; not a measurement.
{"formula": "NiGeSbO6", "space_group": "P-31c", "property": "altermagnetism and spin splitting", "method": {"name": "r²SCAN+U (U = 2.4 eV on Ni)", "program": "dft", "known_error": "Its classing of a given order agreed with a second analysis for all 137 antiferromagnets in our tests, so it is as sure as the calculated order and structure."}, "notes": ["These values belong to the calculated collinear order, which may well not be the real one, and another order would have others.", "The values leave out spin–orbit coupling.", "The remaining notes are on the crystal's structure and ground state.", "In our tests on oxides, the gap in r²SCAN with a U missed measured ones by 0.5 eV on average, and was about as often too wide as too narrow.", "r²SCAN+U can choose the wrong magnetic order, or give one to a crystal that really has none."], "caution": "The crystal's structure or ground state is in some doubt; see the notes after the results.", "structure": {"cell": {"a": 5.058, "c": 8.579}, "sites": [["Ni", "2b", 0, 0, 0], ["Ge", "2c", "1/3", "2/3", 0.25], ["Sb", "2d", "2/3", "1/3", 0.25], ["O", "12i", 0.0138, 0.3562, 0.1301]], "relaxed_in": "r²SCAN+U (U = 2.4 eV on Ni)", "starting_structure": "a calculated one from the Alexandria database"}, "values": {"is_altermagnet": false, "largest_spin_moment_within_a_sphere_μB": 1.77, "best_other_order_less_best_altermagnet_meV_per_magnetic_atom": -107}, "ground_state": {"method": "r²SCAN+U", "program": "dft", "energy_above_hull_meV_per_atom": 171, "magnetic_order": "antiferromagnetic"}, "notes_on_the_results": {"notes": ["In the calculated order, spins are parallel out to 4.29 Å, and opposed in 2/3 of the Ni–Ni pairs at 5.06 Å and in 2/3 at 6.63 Å. The real crystal's pattern can be another.", "It isn't an altermagnet, since a translation takes one spin's atoms to the other's, which makes the two spins' bands the same at every k-point. Of the orders that were searched, the best altermagnet lies 107 meV per Ni higher. That compares the best order of each sort on the structure and k-points of the search's rougher runs, and so leaves out what each gains by relaxing.", "The remaining notes are on the crystal's structure and ground state.", "In its magnetic order, a distortion strains the crystal by up to 2.8% and shifts atoms by up to 0.08 Å, which is averaged out in the structure that is given.", "The ground state's band edges weren't searched for again with spin–orbit coupling, so its gap with that may be too wide."]}}